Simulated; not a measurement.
{"formula": "Sr6Y2Ga4O15", "space_group": "C2", "property": "refractive index and optical absorption", "method": {"name": "r²SCAN by independent particles, moved to HSE06's gap, without excitons, local fields, phonons or spin–orbit coupling", "program": "dft", "known_error": "In our tests on 54 crystals with direct gaps over 1.2 eV, it missed the refractive index measured below the gap by 3% on average, while Abbe numbers were about a quarter too high, and absorption near the edge was often only half the measured."}, "notes": ["The remaining notes are on the crystal's structure and ground state.", "The gap in r²SCAN is typically 20 to 30% too narrow, by our tests."], "structure": {"cell": {"a": 17.705, "b": 5.808, "c": 7.825, "beta": 90.61}, "sites": [["Sr", "2a", 0, 0, 0], ["Sr", "2b", 0, 0.9406, 0.5], ["Sr", "4c", 0.1581, 0.5839, 0.97], ["Sr", "4c", 0.1764, 0.562, 0.503], ["Y", "4c", 0.1569, 0.0553, 0.2458], ["Ga", "4c", 0.0124, 0.51, 0.2348], ["Ga", "4c", 0.1898, 0.0695, 0.7585], ["O", "2a", 0, 0.5402, 0], ["O", "4c", 0.0404, 0.2116, 0.2696], ["O", "4c", 0.0738, 0.6372, 0.6862], ["O", "4c", 0.0919, 0.718, 0.2659], ["O", "4c", 0.1356, 0.0378, 0.9558], ["O", "4c", 0.1631, 0.0563, 0.5302], ["O", "4c", 0.2331, 0.3515, 0.2222], ["O", "4c", 0.2378, 0.3517, 0.7705]], "relaxed_in": "r²SCAN", "starting_structure": "a guess, made by putting other elements into another crystal's structure, and relaxing or resizing it with learned potentials"}, "values": {"refractive_index_at_long_wavelengths": 1.81, "electronic_permittivity": 3.28, "refractive_index_at_589_nm": 1.84, "refractive_index_at_589_nm_by_polarisation": {"along b": 1.83, "at 44° from a": 1.83, "at 43° from c": 1.85}, "birefringence_at_long_wavelengths": 0.021, "birefringence_at_589_nm": 0.022, "abbe_number": 44, "onset_of_direct_absorption_at_1_per_μm_eV": 5.3, "onset_above_band_gap_eV": 0.06, "onset_of_direct_absorption_at_10_per_μm_eV": 6.14, "direct_absorption_at_589_nm_per_μm": 0, "efficiency_of_an_ideal_solar_cell_0.5_μm_thick_by_direct_absorption_percent": 0.0}, "ground_state": {"method": "r²SCAN", "program": "dft", "energy_above_hull_meV_per_atom": 0, "magnetic_order": "none"}, "notes_on_the_results": {"notes": ["Every transition is moved up by 0.99 eV, which makes the least direct gap 5.23 eV, as in HSE06. That is also its band gap.", "The transition across r²SCAN's least direct gap, at Γ, is allowed: its Kane energy 2|p|²/m is 1.30 eV, as a mean over polarisations. Another strong transition lies only 0.07 eV higher, and isn't counted.", "The polarisations' onsets lie close together: their spread, from where one reaches 1 per μm to where all do, is 0.07 eV.", "Up to 12 eV, the mean ε₂, smoothed, has a peak of 4.7 at 8.3 eV.", "The onsets share the error of HSE06's gap. In our tests on crystals other than halides to which it gave 4 to 6 eV, HSE06 missed 14 measured band gaps by 0.4 eV on average, nearly always too narrow, and 28 edges of absorption by as much, either way."]}, "run_times": {"this_property": ["HSE06 single point with band energies (27 atoms, 15 k-points, bands at 5 k-points): 58 s on 16 vCPUs (AMD EPYC).", "r²SCAN single point with independent-particle optics, 2 runs (27 atoms, 50 k-points): 33 s (1 k-point for the optics, 88 empty bands) and 9.5 min (125 empty bands) on 16 vCPUs (AMD EPYC).", "Together these used 2.9 vCPU-hours."]}}